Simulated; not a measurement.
{"formula": "Au3VTe4", "space_group": "P-43m", "property": "Mössbauer parameters", "of": {"nucleus": "197Au"}, "method": {"name": "r²SCAN+rVV10", "program": "dft", "known_error": "Those of linear gold(I) were 11 to 38% too small, and those of square-planar gold(III) up to 1.9 mm/s off, most of all where the measured one is near zero."}, "notes": ["Spin–orbit coupling is left out, which can move the gradients at and beside Au and Te. In our tests it moved some heavy elements' by next to nothing, and Bi's in Bi₂Se₃ by over half.", "The remaining notes are on the crystal's structure and ground state.", "Without spin–orbit coupling, a narrow gap in r²SCAN+rVV10 of a compound of Sb, Te, Hg or Tl can be too wide as well as too narrow."], "structure": {"cell": {"a": 6.176}, "sites": [["Au", "3c", 0, 0.5, 0.5], ["V", "1b", 0.5, 0.5, 0.5], ["Te", "4e", 0.2516, 0.2516, 0.2516]], "relaxed_in": "r²SCAN+rVV10", "starting_structure": "a guess, made by putting other elements into another crystal's structure, and relaxing or resizing it with learned potentials"}, "values": {"sites": {"Au": {"isomer_shift_mm_per_s": null, "quadrupole_splitting_mm_per_s": -1.02, "Vzz_1e21_V_per_m2": -9.65, "asymmetry": 0, "Vzz_axis": "along ⟨100⟩"}}}, "ground_state": {"method": "r²SCAN+rVV10", "program": "dft", "energy_above_hull_meV_per_atom": 104, "magnetic_order": "none"}, "notes_on_the_results": {"notes": ["The parameters are for atoms at rest. Velocities are for the γ ray of 77.3 keV. The splitting has the sign of eQVzz, for the ground level's tabulated quadrupole moment Q of +547 mb (Stone, IAEA, INDC(NDS)-0833, 2021).", "At Au the isomer shift comes out as +0.85 mm/s.", "By Löwdin's projections in the DFT code, Au's d orbitals hold 9.70 electrons, and dxy + dx²−y² − (dxz + dyz)/2 − dz² is +0.01, with z along the axis of Vzz. These counts move charge from anions to cations, so they compare only between sites with like neighbours, and to about 0.03 electron. A positive imbalance makes Vzz more positive, but uneven p orbitals, which aren't counted, often outweigh it.", "The isomer shift is against a source in Pt, from the density at the nucleus by a straight line that is fitted to the measured shifts of 12 sites. It misses those by nearly a fifth of their range, so the shift isn't given as a value."]}, "run_times": {"this_property": ["r²SCAN+rVV10 single point with electric field gradients (8 atoms, 256 k-points): 30 s on 4 vCPUs (Intel Xeon).", "r²SCAN+rVV10 single point (8 atoms, 256 k-points): 20 s on 4 vCPUs (AMD EPYC).", "Together these used 3.3 vCPU-minutes."]}}